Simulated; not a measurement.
{"formula": "Mg2Ir2Ga3", "space_group": "C2/m", "property": "relaxed structure and formation energy", "method": {"name": "r²SCAN", "program": "our DFT code", "known_error": "On alloys and other crystals with few anions or none in our tests, it missed measured formation enthalpies by 0.05 eV per atom and volumes by 1.5% on average. Its competing phases and elements may have used any of our builds. Put on one zero, their energies agreed within 0.13 meV per atom in nine of ten, but about one magnetic run in fifty ended in another state."}, "notes": ["A learned potential took the relaxation's first steps, and DFT finished it. No distortion of lower symmetry was looked for, except any that an order of spins or orbitals brings, so the crystal may be unstable against one.", "In our tests the cohesive energies of 22 transition metals missed by 0.4 eV per atom on average, and a compound carries its elements' errors in proportion.", "The states at the Fermi level are averaged over about 0.1 eV.", "A label such as Ga1 counts that element's sites, in the structure's order.", "The formation energy is relative to hcp Mg, fcc Ir and α-Ga.", "Our list of phases has no other structure of this formula, so none was compared."], "structure": {"cell": {"a": 9.505, "b": 3.872, "c": 6.887, "beta": 111.24}, "sites": [["Mg", "4i", 0.3439, 0, 0.1965], ["Ir", "4i", 0.366, 0, 0.7941], ["Ga", "2a", 0, 0, 0], ["Ga", "4i", 0.1371, 0, 0.4584]], "relaxed_in": "r²SCAN", "before_relaxation": {"source": "a calculated one from the Alexandria database", "space_group": "C2/m", "cell": {"a": 9.583, "b": 3.904, "c": 6.947, "beta": 111.05}, "sites": [["Mg", "4i", 0.344, 0, 0.1956], ["Ir", "4i", 0.3647, 0, 0.7928], ["Ga", "2a", 0, 0, 0], ["Ga", "4i", 0.1352, 0, 0.4586]]}}, "values": {"formation_energy_eV_per_atom": -0.5, "energy_above_hull_meV_per_atom": 43, "cohesive_energy_eV_per_atom": 4.24, "band_gap_eV": 0.0, "states_at_fermi_level_per_eV_per_atom": 0.34, "unenhanced_sommerfeld_coefficient_mJ_per_K2_per_mol_of_atoms": 0.81, "density_g_per_cm3": 9.03, "volume_Å3_per_atom": 16.87, "magnetic_order": "none", "formation_energy_with_spin_orbit_eV_per_atom": -0.487, "band_gap_with_spin_orbit_eV": 0.0, "states_at_fermi_level_with_spin_orbit_per_eV_per_atom": 0.35, "dimensions_of_bonding": 3, "is_polar": false, "nearest_neighbours_Å": {"Ir–Ga": 2.46, "Mg–Ir": 2.74}, "neighbours": {"Mg": "4 Ir (1 at 2.74, 2 at 2.80 and 1 at 2.85 Å), 8 Ga at 3.02 to 3.34 Å and 2 Mg at 3.28 Å", "Ir": "5 Ga (2 at 2.46, 1 at 2.54 and 2 at 2.60 Å), 4 Mg (1 at 2.74, 2 at 2.80 and 1 at 2.85 Å) and 1 Ir at 3.05 Å", "Ga1": "4 Ir at 2.46 Å, 2 Ga at 2.95 Å and 6 Mg (4 at 3.04 and 2 at 3.05 Å)", "Ga2": "3 Ir (1 at 2.54 and 2 at 2.60 Å), 4 Ga (2 at 2.79, 1 at 2.86 and 1 at 2.95 Å) and 5 Mg (2 at 3.02, 1 at 3.11 and 2 at 3.34 Å)"}, "lowest_mixture_of_other_formulas": [{"formula": "MgIrGa2", "space_group": "P2_1/c", "share_of_atoms": 0.762, "formation_energy_eV_per_atom": -0.549, "structure_is_by_analogy": true}, {"formula": "Mg2Ir2Ga", "space_group": "P4/mbm", "share_of_atoms": 0.238, "formation_energy_eV_per_atom": -0.523, "structure_is_from": "OQMD"}], "energy_above_that_mixture_meV_per_atom": 43}, "notes_on_the_results": {"notes": ["The values with spin–orbit coupling rest on a further run, with no atom moved. All the others leave it out. In our tests on six compounds, our DFT code and VASP differed by 0.01 eV per atom on average in the coupling's effect on the formation energy. The coupling's change in the states at the Fermi level is only rough, above all near a band's edge, since its tetrahedra aren't corrected for the bands' curvature.", "The hull is built from a list of measured and predicted phases of these elements, in the same method. Most of those were relaxed by a learned potential and then loosely by DFT, which in a few left the potential's cell as it was. Where a further search of such a phase's structure and magnetic order ended lower and lowers the hull, that result counts.", "The relaxed crystal is itself among the listed phases, one from Alexandria.", "No moments survive from a start with parallel spins."]}, "run_times": {"relaxation_and_ground_state": ["The learned potential PET-MAD, first guess at the structure, which DFT may not use (7 atoms): 10 s on 4 vCPUs (Intel Xeon).", "Our DFT code, r²SCAN single point, 3 runs (7 atoms): from 16 s (288 k-points, light settings) to 25 s (288 k-points, spin-polarised, light settings) on 4 vCPUs (Intel Xeon), summing to 59 s.", "Our DFT code, r²SCAN single point (7 atoms, 810 k-points): 9 s on 16 vCPUs (Intel Xeon).", "Our DFT code, r²SCAN relaxation, 2 runs (7 atoms): 13 s (400 k-points, 6 steps) and 13 s (810 k-points, 4 steps) on 16 vCPUs (Intel Xeon).", "Our DFT code, r²SCAN single point with band energies (7 atoms, 400 k-points, bands at 514 k-points): 7 s on 16 vCPUs (AMD EPYC).", "Our DFT code, r²SCAN single point with density of states (7 atoms, 192 k-points, 1,536-point k-mesh for the density of states): 8 s on 16 vCPUs (Intel Xeon).", "Our DFT code, r²SCAN+SOC single point with density of states (7 atoms, 192 k-points, 1,536-point k-mesh for the density of states): 22 s on 16 vCPUs (Intel Xeon).", "Together these used 24 vCPU-minutes."]}}